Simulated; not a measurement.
{"formula": "Sr2Al3Ge", "space_group": "R-3m", "property": "electric field gradients and quadrupole couplings", "method": {"name": "r²SCAN", "program": "dft", "known_error": "In our tests on 74 crystals, 83 quadrupole couplings of various elements lay typically 10% from the measured ones, and within 25% four times in five, though small ones can be far off."}, "notes": ["The gradients are for atoms at rest. Vzz is the tensor's principal value of largest size. A coupling is the size of eQVzz/h, for the isotope's tabulated quadrupole moment Q (Stone, IAEA, INDC(NDS)-0833, 2021)."], "caution": "Some of these results are doubtful; see the notes after them.", "values": {"sites": {"Sr": {"Vzz_1e21_V_per_m2": -2.2, "asymmetry": 0.0, "isotope": "87Sr", "quadrupole_coupling_size_MHz": 16.2, "highest_NQR_line_MHz": 2.71}, "Al": {"Vzz_1e21_V_per_m2": 2.03, "asymmetry": 0.63, "Vzz_axis": "towards a neighbouring Ge", "isotope": "27Al", "quadrupole_coupling_size_MHz": 7.21, "highest_NQR_line_MHz": 2.03}, "Ge": {"Vzz_1e21_V_per_m2": 9.27, "asymmetry": 0.0, "isotope": "73Ge", "quadrupole_coupling_size_MHz": 43.9, "highest_NQR_line_MHz": 7.32}}}, "structure": {"cell": {"a": 5.677, "c": 14.774}, "sites": [["Sr", "6c", 0, 0, 0.3745], ["Al", "9d", 0.5, 0, 0.5], ["Ge", "3a", 0, 0, 0]], "relaxed_in": "r²SCAN", "starting_structure": "a calculated one from the Alexandria database"}, "ground_state": {"method": "r²SCAN", "program": "dft", "energy_above_hull_meV_per_atom": 109, "magnetic_order": "none"}, "notes_on_the_results": {"notes": ["By Löwdin's projections, Al's p orbital along the axis of Vzz holds 0.59 electrons, and the two across it 0.75 each on average. These counts move charge from anions to cations, so they compare only between sites with like neighbours, and to about 0.03 electron. In our tests an imbalance of under 0.2 electron followed the gradient poorly.", "At Sr and Ge, a coarser mesh of k-points may change the gradient by up to a quarter, or by 0.04 × 10²¹ V/m² where it is small.", "The remaining notes are on the crystal's structure and ground state.", "Another structure of this formula, one from Alexandria in space group Pmm2, lies 80 meV per atom below the crystal."]}, "run_times": {"this_property": ["r²SCAN single point with electric field gradients (6 atoms, 15×15×15 k-mesh): 12 s on 16 vCPUs (Intel Xeon).", "r²SCAN single point with electric field gradients (6 atoms, 11×11×11 k-mesh): 20 s on 4 vCPUs (Intel Xeon).", "r²SCAN single point (6 atoms, 9×9×9 k-mesh): 11 s on 4 vCPUs (Intel Xeon).", "Together these used 5.3 vCPU-minutes."]}}